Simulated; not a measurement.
{"formula": "ZnV2O6", "space_group": "Pbcn", "property": "point defect", "of": {"defect": "interstitial H"}, "method": {"name": "DD-RSH-CAM supercell at one k-point, with the atoms held where r²SCAN left them after a search in PBEsol, and corrected for its size", "program": "VASP 6.6.1, with our DFT code for the band gap and the permittivities, and pydefect 0.10.1 for the correction", "known_error": "This sort of defect wasn't checked systematically, but donors' levels deeper than 0.1 eV were 0.4 eV from measured ones on average, and anion vacancies' 0.2 eV."}, "notes": ["Charges from +1 to −1 were calculated, in a supercell of 144 atoms whose images lie 11.1 Å apart. There, at one mean-value k-point, away from Γ, VASP relaxed eleven defect structures with PBEsol, and then, with r²SCAN, the best at each charge that the defect held. A relaxation stops, often at its first step in the second functional, once it is predicted to gain under 4 meV more in the first or 8 meV in the second, and that gain is counted. One that runs out of steps may have up to 50 meV left. The size correction (after Kumagai and Oba) uses a static permittivity of 22 to 34 by axis.", "VASP then ran DD-RSH-CAM on three of the defect's structures and on the perfect cell, with the atoms held. Those are the states that were stable in r²SCAN or might become so, and the hybrid hasn't tested any other charge. The valence-band top is the perfect cell's highest level, moved by r²SCAN's step from its k-point to the true top, and the gap of 4.2 eV is DD-RSH-CAM's by our DFT code. DD-RSH-CAM's share of exact exchange falls from 100% at short range to 15% at long range, which is the inverse of the crystal's electronic permittivity, and is half way between at 0.3 Å. Where a band edge is made of d levels whose shell isn't full, DD-RSH-CAM's gap can be far too wide: by 1 to 3 eV in the monoxides from MnO to NiO (Liu et al., 2020, J. Phys.: Condens. Matter 32, 015502). In our tests it is 0.7 eV too wide in TiO₂, whose shell is empty, and in LiCoO₂, whose cobalt has no moment, it is 6.5 eV where HSE06 gives 4.2.", "Only its likeliest places were calculated, so a lower one may have been missed. Only the nearest neighbours are listed, so longer bonds may be left out.", "The remaining notes are on the crystal's structure and ground state.", "In our tests on thirteen oxides of pentavalent V, the gap in r²SCAN was from 13% narrower than the measured one to 30% wider, and more often wider."], "caution": "Some of these results are doubtful; see the notes after them.", "values": {"host_band_gap_eV": 4.2, "transition_levels": [{"charges": "+1/0", "above_valence_band_eV": 2.24, "below_conduction_band_eV": 1.96}]}, "structure": {"cell": {"a": 13.515, "b": 5.589, "c": 4.778}, "sites": [["Zn", "4c", 0, 0.188, 0.25], ["V", "8d", 0.1627, 0.3158, 0.7464], ["O", "8d", 0.0837, 0.1247, 0.5988], ["O", "8d", 0.0984, 0.3997, 0.0516], ["O", "8d", 0.2467, 0.3644, 0.4046]], "relaxed_in": "r²SCAN", "starting_structure": "a calculated one from the Materials Cloud three-dimensional crystals database, as copied in the data set Massive Atomic Diversity"}, "ground_state": {"method": "r²SCAN", "program": "our DFT code", "energy_above_hull_meV_per_atom": 11, "magnetic_order": "none"}, "notes_on_the_results": {"notes": ["As the Fermi level rises through the gap, the defect's charge goes from +1 to 0. (+1/0) lies 2.24 eV above the valence-band top and 1.96 eV below the conduction-band bottom. No negative state was found to be stable in the gap.", "Counting from the valence-band top, the study from r²SCAN's energies, in HSE06's gap of 3.5 eV, has (+1/0) at 2.63 eV. That puts (+1/0) 0.87 eV below HSE06's conduction-band bottom.", "At a charge of +1, it has 1 O at 1.01 Å. At a charge of 0, with one unpaired electron and 80% of the atoms' spin on one V, it has 1 O at 0.99 Å.", "At a charge of 0, DD-RSH-CAM leaves a force of 1.2 eV/Å, net of any in the perfect cell, on an atom, so that state might gain up to some tenths of an eV by relaxing.", "The remaining notes are on the crystal's structure and ground state.", "Another structure of this formula, one from the Materials Project in space group C2/m, lies 6 meV per atom below the crystal."]}, "run_times": {"this_property": ["Our DFT code, r²SCAN DFPT permittivity and Born charges with their ground state (36 atoms, 40 k-points, further k-points of its own for the field's response): 31 s on 16 vCPUs (AMD EPYC).", "Our DFT code, RPA@r²SCAN dielectric matrix at one q-point with its ground state (36 atoms, 4 k-points, 1,506 empty bands, 150 eV screening cutoff): 98 s on 16 vCPUs (AMD EPYC).", "Our DFT code, DD-RSH-CAM single point (36 atoms, 24 k-points): 3.2 min on 16 vCPUs (AMD EPYC).", "Our DFT code, DD-RSH-CAM's screened stand-in single point with band energies (36 atoms, 24 k-points, bands at 6 k-points): 6.5 min on 16 vCPUs (AMD EPYC).", "Our DFT code, r²SCAN single point (36 atoms, 24 k-points): 17 s on 4 vCPUs (AMD EPYC).", "Our DFT code, HSE06 single point with band energies (36 atoms, 24 k-points, bands at 6 k-points): 4.4 min on 16 vCPUs (AMD EPYC).", "Our DFT code, r²SCAN single point with band energies (36 atoms, 64 k-points, bands at 4 k-points): 8 s on 16 vCPUs (AMD EPYC).", "Our DFT code, r²SCAN DFPT Γ-point phonons, permittivity and Born charges with their ground state (36 atoms, 40 k-points, further k-points of its own for the field's response): 1.8 min on 16 vCPUs (AMD EPYC).", "pydefect, finite-size charge corrections, 13 runs: 2 to 3 s each on 4 vCPUs (AMD EPYC), summing to 35 s.", "Its runs, timed or not, include those on the perfect crystal, and the semilocal search for the defect's structures."]}}